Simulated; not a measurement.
{"material": "LiRuGa2", "structure_type": "space group Fm-3m", "space_group": "Fm-3m (225)", "method": "Plane-wave PAW DFT, on a perfect, fully ordered crystal. r²SCAN, PBEsol and RPBE each relaxed it at 0 K within its space group, and searched its primitive cell for a lower electronic or magnetic state. Each keeps its own lattice. The main method is r²SCAN, whose lattice and moments any further method takes, with no such search. Spin–orbit coupling is left out unless it's named. Each film or square line is a flawless single crystal at 295 K, with the bulk's bands, and with walls that are assumed to scatter every electron diffusely. Grain boundaries, liners, surface states and confinement are left out, so the narrowest widths only show that model's limit. It's solved in the relaxation-time approximation, in which each state takes the transport time of the nearest patch of the Fermi surface in the bulk's full Boltzmann solution for scattering by phonons. A mean is over 192 evenly spread orientations, as for long grains in series.", "lab_check": "This model passed its lab check on elemental metals' films. With diffuse faces the main method differed from 16 measured rises in resistivity of thin single-crystal films, of 6 elemental metals and nearly all from one laboratory, by 39% on average (12 too low), where our limit for passing is 50%, and gave about half of the one magnet's. It differed from 12 less certain values by a factor of 1.5 on average. An earlier study of this model missed a stricter limit on more films. Lines are unchecked. No compound has a firm check.", "conventional_cell_by_method": {"r²SCAN": {"a_A": 6.0014}, "PBEsol": {"a_A": 5.9813}, "RPBE": {"a_A": 6.1161}}, "primitive_cell_in_r²SCAN": {"vectors_A": [[0.0, 3.0007, 3.0007], [3.0007, 0.0, 3.0007], [3.0007, 3.0007, 0.0]], "fractional_sites": [["Li", 0.0, 0.0, 0.0], ["Ru", 0.5, 0.5, 0.5], ["Ga", 0.25, 0.25, 0.25], ["Ga", 0.75, 0.75, 0.75]]}, "largest_difference_from_a_fuller_solution_on_the_Cartesian_axes_at_5_to_20_nm_percent": {"r²SCAN": 0.3, "PBEsol": 0.2, "RPBE": 0.2, "r²SCAN with spin–orbit coupling": 0.3}, "widths_nm": [2, 3, 4, 5, 7, 10, 15, 20, 30, 50], "mean_resistivity_uohm_cm": {"r²SCAN": {"bulk": 23.2, "film": [44.1, 37.4, 33.9, 31.7, 29.2, 27.3, 25.8, 25.1, 24.5, 23.9], "line": [66.1, 51.7, 44.4, 40.1, 35.0, 31.3, 28.4, 27.1, 25.7, 24.7]}, "PBEsol": {"bulk": 18.6, "film": [38.7, 32.4, 29.0, 26.9, 24.5, 22.6, 21.2, 20.5, 19.8, 19.3], "line": [60.6, 46.6, 39.5, 35.2, 30.2, 26.6, 23.8, 22.4, 21.0, 20.0]}, "RPBE": {"bulk": 20.7, "film": [41.6, 34.9, 31.4, 29.2, 26.7, 24.8, 23.3, 22.6, 21.9, 21.4], "line": [64.1, 49.5, 42.2, 37.7, 32.6, 28.8, 26.0, 24.5, 23.2, 22.1]}, "r²SCAN with spin–orbit coupling": {"bulk": 23.8, "film": [44.8, 38.1, 34.5, 32.4, 29.8, 27.9, 26.4, 25.7, 25.0, 24.5], "line": [67.0, 52.5, 45.2, 40.7, 35.7, 31.9, 29.1, 27.7, 26.3, 25.3]}}, "least_and_most_of_the_orientations_tried_in_r²SCAN_uohm_cm": {"film": {"5 nm": [30.2, 32.9], "10 nm": [26.5, 27.9], "20 nm": [24.8, 25.4]}, "line": {"5 nm": [38.6, 41.9], "10 nm": [30.6, 32.3], "20 nm": [26.7, 27.6]}}, "by_top_face_in_r²SCAN_uohm_cm": {"(001), with the current along [110]": {"film": {"5 nm": 32.9, "10 nm": 27.9, "20 nm": 25.4}, "line": {"5 nm": 39.7, "10 nm": 31.1, "20 nm": 27.0}}, "(001), with the current at right angles to [110]": {"film": {"5 nm": 32.9, "10 nm": 27.9, "20 nm": 25.4}, "line": {"5 nm": 39.7, "10 nm": 31.1, "20 nm": 27.0}}, "(110), with the current along [1-10]": {"film": {"5 nm": 30.2, "10 nm": 26.5, "20 nm": 24.8}, "line": {"5 nm": 39.7, "10 nm": 31.1, "20 nm": 27.0}}, "(110), with the current at right angles to [1-10]": {"film": {"5 nm": 32.4, "10 nm": 27.7, "20 nm": 25.4}, "line": {"5 nm": 41.9, "10 nm": 32.3, "20 nm": 27.5}}, "(111), with the current along [10-1]": {"film": {"5 nm": 31.2, "10 nm": 27.0, "20 nm": 25.0}, "line": {"5 nm": 39.8, "10 nm": 31.2, "20 nm": 27.0}}, "(111), with the current at right angles to [10-1]": {"film": {"5 nm": 31.2, "10 nm": 27.0, "20 nm": 25.0}, "line": {"5 nm": 39.7, "10 nm": 31.1, "20 nm": 27.0}}}, "mean_resistivity_of_a_10_nm_line": {"range_across_methods_as_percent_of_their_mean": 18.0, "over_copper's_in_the_same_functional": {"r²SCAN": 3.85, "PBEsol": 3.31, "RPBE": 3.32, "r²SCAN with spin–orbit coupling": 3.93}}, "mean_resistivity_of_a_5_nm_line": {"range_across_methods_as_percent_of_their_mean": 14.0, "over_copper's_in_the_same_functional": {"r²SCAN": 2.76, "PBEsol": 2.45, "RPBE": 2.44, "r²SCAN with spin–orbit coupling": 2.81}}, "run_times": ["r²SCAN relaxation of the crystal, with a search for lower electronic states, in the DFT code (4 atoms): 46 s on 32 vCPUs (AMD EPYC).", "PBEsol relaxation of the crystal, with a search for lower electronic states, in the DFT code (4 atoms): 22 s on 32 vCPUs (AMD EPYC 9755).", "RPBE relaxation of the crystal, with a search for lower electronic states, in the DFT code (4 atoms): 26 s on 32 vCPUs (Intel Xeon).", "r²SCAN phonons and phonon-limited resistivity, in the DFT code (4 atoms): 47 s on one H100.", "PBEsol phonons and phonon-limited resistivity, in the DFT code (4 atoms): 54 s on one H100.", "RPBE phonons and phonon-limited resistivity, in the DFT code (4 atoms): 59 s on one H100.", "r²SCAN with spin–orbit coupling phonons and phonon-limited resistivity, in the DFT code (4 atoms): 65 s on one H100."]}